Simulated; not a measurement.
{"formula": "Ca2RhO3", "space_group": "Immm", "property": "plasma frequency and Fermi velocity", "method": {"name": "r²SCAN", "program": "The DFT code and BoltzTraP2 26.3.1", "known_error": "In our tests on 28 metals, its plasma frequencies missed the measured ones by 13% in the median and were mostly too high, most of all in the magnets Fe and FeSn, at 1.7 and 2.6 times the measured."}, "notes": ["BoltzTraP2 interpolated the bands from 1129 irreducible k-points. The sums over the Fermi surface are at 300 K, without spin–orbit coupling. The plasma frequency is Drude's, unscreened. All electrons are taken to have one mean free path λ, which isn't calculated. Correlations that make electrons heavier are left out.", "These are the figures of the magnetic order that is given, and can change much with that order.", "The remaining notes are on the crystal's structure and ground state.", "Without a U, r²SCAN can turn an insulating oxide or halide with moments into a metal.", "r²SCAN can give a metal moments that are too large, or that the real one lacks, and can choose the wrong order."], "caution": "Some of these results are doubtful; see the notes after them.", "structure": {"cell": {"a": 3.267, "b": 3.808, "c": 12.477}, "sites": [["Ca", "4i", 0, 0, 0.3481], ["Rh", "2a", 0, 0, 0], ["O", "2d", 0.5, 0, 0.5], ["O", "4i", 0, 0, 0.1658]], "relaxed_in": "r²SCAN", "starting_structure": "a calculated one from the Alexandria database"}, "values": {"plasma_frequency_eV": 3.05, "rms_fermi_velocity_1e5_m_per_s": 5.47, "resistivity_times_mean_free_path_1e-16_ohm_m2": 30.0, "lowest_plasma_frequency_eV": 0.11, "highest_plasma_frequency_eV": 4.44, "resistivity_times_mean_free_path_along_best_axis_1e-16_ohm_m2": 13.6, "resistivity_times_mean_free_path_along_worst_axis_1e-16_ohm_m2": null, "spin_polarisation_of_current_percent": -99}, "ground_state": {"method": "r²SCAN", "program": "dft", "energy_above_hull_meV_per_atom": 89, "magnetic_order": "ferromagnetic", "kind_of_order_is_decided_in_this_method": false}, "notes_on_the_results": {"notes": ["The plasma frequency is 4.44 eV along b, 2.87 along a and 0.11 along c, with a root mean square of 3.05.", "The resistivity times λ is 13.6 × 10⁻¹⁶ Ω m² along b, 37.5 along a and 18000 along c, with a harmonic mean of 30.0. A product of over 999 isn't given as a value, since it is only rough, and the k-mesh's noise can make it far too low.", "The mean plasma frequency is 0.19 eV for the majority spin and 3.05 eV for the minority spin, which add in squares. In these sums the two spins have 0.01 and 0.14 states per eV and atom, with root-mean-square velocities of 1.26 and 5.66 × 10⁵ m/s. With one relaxation time, the current's spin polarisation is 99%, in favour of the minority spin.", "A plasma frequency under 0.2 eV may be mostly the k-mesh's noise.", "The remaining notes are on the crystal's structure and ground state.", "The magnetic order is undecided, since the lowest states are too close to rank with confidence.", "The ground state leaves out spin–orbit coupling, which is strong on Rh, and can change or remove the moments, and with them the order and any gap."]}, "run_times": {"this_property": ["r²SCAN single point with band energies, 5 runs (6 atoms, 1,200 k-points, spin-polarised): from 10 s (bands at 166 k-points) to 17 s (bands at 1,129 k-points) on 16 vCPUs, summing to 63 s.", "BoltzTraP2, band interpolation and Boltzmann transport, 3 runs (6 atoms, 6 bands): from 7 s (166 irreducible k-points) to 10 s (1,129 irreducible k-points) on 4 vCPUs (AMD EPYC), summing to 24 s.", "Together these used 18 vCPU-minutes."]}}